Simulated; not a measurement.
{"formula": "Cs2MnI4", "space_group": "P2_1/m", "property": "electric field gradients and quadrupole couplings", "method": {"name": "r²SCAN+U+rVV10 (U = 1.7 eV on Mn)", "program": "dft", "known_error": "In our tests on 74 crystals, none a known magnet or with a U, 83 quadrupole couplings lay typically 10% from the measured ones, but small ones can be far off, and in four salts with nearly degenerate d orbitals Fe's Mössbauer splittings were mostly 1.6 to 3 times too large."}, "notes": ["The gradients are for atoms at rest. Vzz is the tensor's principal value of largest size. A coupling is the size of eQVzz/h, for the isotope's tabulated quadrupole moment Q (Stone, IAEA, INDC(NDS)-0833, 2021). A site's number counts its element's sites in the structure's order.", "Spin–orbit coupling is left out, which can move the gradients at and beside I. In our tests it moved some heavy elements' by next to nothing, and Bi's in Bi₂Se₃ by over half.", "The gradients are those of the magnetic state, whose order, uneven filling of the orbitals or slight distortion can give a site a gradient or an asymmetry that the structure's symmetry forbids. Where it makes a site's atoms differ, the largest is given. An NQR line leaves out the hyperfine field of that order, which would split it.", "The remaining notes are on the crystal's structure and ground state.", "In our tests on five chlorides and bromides, the gap in r²SCAN with a U was up to 1.5 eV too narrow.", "With spin–orbit coupling a gap in r²SCAN+U+rVV10 is usually too narrow, so it needn't be nearer the real one than the gap without.", "r²SCAN+U+rVV10 can choose the wrong magnetic order, or give one to a crystal that really has none."], "caution": "Some of these results are doubtful; see the notes after them.", "structure": {"cell": {"a": 7.73, "b": 8.198, "c": 10.942, "beta": 110.39}, "sites": [["Cs", "2e", 0.1847, 0.25, 0.4049], ["Cs", "2e", 0.3069, 0.25, 0.9675], ["Mn", "2e", 0.6853, 0.25, 0.778], ["I", "2e", 0.854, 0.25, 0.0436], ["I", "2e", 0.9167, 0.25, 0.6425], ["I", "4f", 0.4568, 0.5096, 0.7128]], "relaxed_in": "r²SCAN+U+rVV10 (U = 1.7 eV on Mn)", "starting_structure": "a calculated one, made by putting other elements into a structure from the Materials Project or the Crystallography Open Database and relaxing it with the learned potential PET-OMat"}, "values": {"sites": {"Cs1": {"Vzz_1e21_V_per_m2": 1.3, "asymmetry": 0.77, "isotope": "133Cs", "quadrupole_coupling_size_MHz": 0.108, "highest_NQR_line_MHz": 0.022}, "Cs2": {"Vzz_1e21_V_per_m2": -4.27, "asymmetry": 0.64, "isotope": "133Cs", "quadrupole_coupling_size_MHz": 0.354, "highest_NQR_line_MHz": 0.073}, "Mn": {"Vzz_1e21_V_per_m2": -0.73, "asymmetry": 0.89, "isotope": "55Mn", "quadrupole_coupling_size_MHz": 5.81, "highest_NQR_line_MHz": 1.56}, "I1": {"Vzz_1e21_V_per_m2": 20.6, "asymmetry": 0.03, "Vzz_axis": "towards a neighbouring Mn", "isotope": "127I", "quadrupole_coupling_size_MHz": 342, "highest_NQR_line_MHz": 103}, "I2": {"Vzz_1e21_V_per_m2": 22.7, "asymmetry": 0.31, "Vzz_axis": "towards a neighbouring Mn", "isotope": "127I", "quadrupole_coupling_size_MHz": 377, "highest_NQR_line_MHz": 111}, "I3": {"Vzz_1e21_V_per_m2": 18.7, "asymmetry": 0.1, "Vzz_axis": "towards a neighbouring Mn", "isotope": "127I", "quadrupole_coupling_size_MHz": 312, "highest_NQR_line_MHz": 93.3}}}, "ground_state": {"method": "r²SCAN+U+rVV10", "program": "dft", "energy_above_hull_meV_per_atom": 5, "magnetic_order": "antiferromagnetic"}, "notes_on_the_results": {"notes": ["By Löwdin's projections, I1's p orbital along the axis of Vzz holds 1.75 electrons, and the two across it 1.85 each on average; I2's p orbital along the axis of Vzz holds 1.74 electrons, and the two across it 1.86 each on average; I3's p orbital along the axis of Vzz holds 1.77 electrons, and the two across it 1.83 each on average. These counts move charge from anions to cations, so they compare only between sites with like neighbours, and to about 0.03 electron. In our tests an imbalance of under 0.2 electron followed the gradient poorly.", "Where the asymmetry is near 1, Vzz's sign and axis say little.", "The remaining notes are on the crystal's structure and ground state.", "The ground state's band edges weren't searched for again with spin–orbit coupling, so its gap with that may be too wide."]}, "run_times": {"this_property": ["r²SCAN+U+rVV10 single point with electric field gradients (28 atoms, 36 k-points, spin-polarised): 1.7 min on 16 vCPUs (AMD EPYC).", "r²SCAN+U+rVV10 single point (28 atoms, 36 k-points, spin-polarised): 3.5 min on 16 vCPUs (Intel Xeon).", "Together these used 83 vCPU-minutes."]}}